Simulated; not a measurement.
{"formula": "Y2Pt2In", "space_group": "P4/mbm", "property": "surface energy and work function", "of": {"face": "(2 0 1)", "termination": "Pt, with Y at 0.27 Å beneath it as cut"}, "method": {"name": "r²SCAN on a slab", "program": "dft", "known_error": "In our r²SCAN tests, work functions were 0.2 eV too low on average and up to 0.7 (37 faces of 16 crystals), and five elements' mean surface energies within 21% of measurement; compounds' are untested."}, "notes": ["The surface stress is rough: in our test on one face of a metal, it went from 0.8 to 1.9 N/m with the mesh and the thickness.", "The slab is bare and stoichiometric. A learned potential (PET-OMat) chose its cut and starting positions, from which r²SCAN relaxed it. A reconstruction may have been missed, and no other thickness was tried.", "The values leave out spin–orbit coupling."], "caution": "The crystal's structure or ground state is in some doubt; see the notes after the results.", "values": {"surface_energy_J_per_m2": 1.12, "work_function_eV": 3.59, "tensile_surface_stress_averaged_over_directions_N_per_m": 1.0, "outer_atoms_move_out_from_slab_middle_A": {"Pt": -0.25}}, "structure": {"cell": {"a": 7.738, "c": 3.671}, "sites": [["Y", "4g", 0.1705, 0.6705, 0], ["Pt", "4h", 0.37, 0.87, 0.5], ["In", "2b", 0, 0, 0.5]], "relaxed_in": "r²SCAN", "starting_structure": "a calculated one from the Materials Cloud three-dimensional crystals database, as copied in the data set Massive Atomic Diversity", "slab": {"atoms": 40, "thickness_A": 10.7, "surface_cell": {"a": 7.74, "b": 10.67, "gamma": 90.0}}}, "ground_state": {"method": "r²SCAN", "program": "dft", "energy_above_hull_meV_per_atom": 30, "magnetic_order": "none"}, "notes_on_the_results": {"notes": ["The cut breaks 14.5 Y–Pt (2.85 to 2.98 Å), 9.7 Y–In (3.41 Å), 4.8 Pt–In (3.03 Å), 4.8 Y–Y (3.67 Å) and 2.4 In–In (3.67 Å) bonds per nm², for the two new faces together.", "The remaining notes are on the crystal's structure and ground state.", "Learned potentials relaxed some other structures of this formula and put them higher, and DFT didn't calculate them, so one may still be lower."]}, "run_times": {"this_property": ["The learned potential PET-OMat, first guess at the structure, which DFT may not use (10 atoms): 7 s on 4 vCPUs (Intel Xeon).", "The learned potential PET-OMat, screening and relaxations of candidate slabs, 3 runs (at most 112 atoms): from 43 s (1 face) to 2.5 min (10 faces) on 16 vCPUs (AMD EPYC), summing to 4.1 min.", "r²SCAN relaxation in a fixed cell, 5 runs (cell with vacuum): from 43 s (20 atoms, 50 k-points, 5 steps) to 91 s (40 atoms, 20 k-points, 6 steps) on 16 vCPUs (AMD EPYC), summing to 5.7 min.", "r²SCAN single point, 9 runs: from 14 s (10 atoms, 945 k-points) to 60 s (40 atoms, 42 k-points, cell with vacuum) on 16 vCPUs (AMD EPYC), summing to 5.5 min.", "Together these used 4.1 vCPU-hours.", "These runs were for 5 cuts of its faces together."]}}